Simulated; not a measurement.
{"formula": "Cu2O", "space_group": "Cmcm", "property": "Seebeck coefficient against doping and temperature", "of": {"carriers": "holes"}, "method": {"name": "Boltzmann equation at a constant relaxation time, on r²SCAN's bands with spin–orbit coupling", "program": "The DFT code and BoltzTraP2 26.3.1", "known_error": "In our tests on 18 doped crystals with gaps under 1 eV in r²SCAN, it missed 76 measured coefficients by 24 μV/K in the median, and nine in ten by under 100."}, "notes": ["BoltzTraP2 interpolated the bands from 419 k-points that symmetry leaves distinct, and misses further points near the edges by about 1 meV.", "Each mass is that of one parabolic band with as many holes and the same conductivity or Seebeck coefficient. Those are of the holes alone, and count the undoped crystal's own among them.", "The values without an axis are for grains of all orientations side by side.", "While one sign of carrier conducts, the coefficient depends on how the relaxation time changes with energy, and not on its length. The second set of values has scattering in proportion to the density of states, which in doped crystals missed measurements by more, nearly always falling short, and sometimes had the wrong sign.", "Doping only moves the Fermi level in the static crystal's bands, which is crude at 10²¹ per cm³. Phonon drag and polarons are left out, and whether the crystal can be so doped or so heated isn't calculated.", "The remaining notes are on the crystal's structure and ground state.", "r²SCAN binds monovalent Cu in oxides too weakly against divalent Cu and the metal, by about 0.1 eV for each Cu atom in our test against measurement. So it makes Cu₂O unstable against CuO and Cu, though the real one is stable.", "r²SCAN puts Cu's and Ag's filled d levels too high, so such a compound's gap is typically 0.8 to 1.5 eV too narrow, and can close."], "caution": "Some of these results are doubtful; see the notes after them.", "values": {"net_doping_per_cm3": [1e+18, 1e+19, 1e+20, 1e+21], "seebeck_coefficient_microvolt_per_K": {"300 K": [662, 465, 276, 126], "600 K": [609, 574, 379, 193], "900 K": [-28, 305, 421, 234]}, "seebeck_coefficient_with_scattering_by_density_of_states_microvolt_per_K": {"300 K": [559, 362, 176, 60], "600 K": [146, 485, 301, 138], "900 K": [-391, -212, 334, 189]}, "seebeck_coefficient_by_axis_microvolt_per_K": {"a": {"300 K": [696, 499, 309, 147], "600 K": [568, 597, 402, 211], "900 K": [-95, 256, 437, 249]}, "b": {"300 K": [646, 448, 259, 107], "600 K": [693, 551, 355, 170], "900 K": [240, 450, 400, 209]}, "c": {"300 K": [659, 462, 275, 133], "600 K": [508, 584, 392, 208], "900 K": [-164, 184, 432, 249]}}, "conductivity_over_relaxation_time_1e18_per_ohm_m_s": {"300 K": [0.024, 0.24, 2.3, 19], "600 K": [0.022, 0.18, 1.8, 16], "900 K": [0.23, 0.26, 1.5, 15]}, "conductivity_over_relaxation_time_by_axis_1e18_per_ohm_m_s": {"a": {"300 K": [0.02, 0.2, 2.0, 20], "600 K": [0.024, 0.19, 1.9, 18], "900 K": [0.31, 0.32, 1.8, 17]}, "b": {"300 K": [0.039, 0.39, 3.7, 26], "600 K": [0.028, 0.25, 2.4, 21], "900 K": [0.18, 0.27, 1.9, 17]}, "c": {"300 K": [0.013, 0.13, 1.3, 10], "600 K": [0.013, 0.1, 1.0, 9.6], "900 K": [0.19, 0.19, 0.95, 9.1]}}, "undoped_seebeck_coefficient_microvolt_per_K": {"600 K": -54, "900 K": -71}, "undoped_seebeck_coefficient_with_scattering_by_density_of_states_microvolt_per_K": {"600 K": -521, "900 K": -401}, "undoped_seebeck_coefficient_by_axis_microvolt_per_K": {"a": {"600 K": -186, "900 K": -135}, "b": {"600 K": 386, "900 K": 199}, "c": {"600 K": -270, "900 K": -200}}, "undoped_conductivity_over_relaxation_time_1e18_per_ohm_m_s": {"600 K": 0.013, "900 K": 0.23}, "undoped_conductivity_over_relaxation_time_by_axis_1e18_per_ohm_m_s": {"a": {"600 K": 0.017, "900 K": 0.32}, "b": {"600 K": 0.011, "900 K": 0.17}, "c": {"600 K": 0.011, "900 K": 0.2}}, "undoped_carriers_of_each_sign_per_cm3": {"600 K": 3e+17, "900 K": 5.6e+18}, "fermi_level_below_the_valence_band_top_eV": {"300 K": [-0.13, -0.07, -0.01, 0.08], "600 K": [-0.33, -0.21, -0.09, 0.04], "900 K": [-0.41, -0.36, -0.2, 0.0]}, "conductivity_mass_in_electron_masses": {"300 K": [1.2, 1.2, 1.2, 1.5], "600 K": [1.6, 1.6, 1.6, 1.7], "900 K": [1.8, 1.8, 1.8, 1.9]}, "seebeck_mass_in_electron_masses": {"300 K": [3.7, 3.7, 3.9, 4.8], "600 K": [4.4, 4.4, 4.4, 4.5], "900 K": [4.3, 4.3, 4.3, 4.3]}, "highest_power_factor_over_relaxation_time_1e10_W_per_m_K2_s": {"300 K": 29, "600 K": 61, "900 K": 79}, "doping_at_that_power_factor_per_cm3": {"300 K": 9e+20, "600 K": 1e+21, "900 K": 1e+21}, "seebeck_coefficient_at_that_power_factor_microvolt_per_K": {"300 K": 130, "600 K": 193, "900 K": 234}, "gap_of_these_bands_eV": 0.71}, "structure": {"cell": {"a": 3.692, "b": 7.215, "c": 5.888}, "sites": [["Cu", "4a", 0, 0, 0], ["Cu", "4c", 0, 0.311, 0.25], ["O", "4c", 0, 0.8437, 0.25]], "relaxed_in": "r²SCAN", "starting_structure": "a calculated one from the Open Quantum Materials Database"}, "ground_state": {"method": "r²SCAN", "program": "dft", "energy_above_hull_meV_per_atom": 120, "magnetic_order": "none"}, "notes_on_the_results": {"notes": ["The undoped crystal's own electrons and holes change the coefficient by 10 μV/K or more up to 10¹⁸ per cm³ at 600 K and up to 10¹⁹ at 900 K, and the second set's often at heavier doping and lower temperature too. Those values, of which some even have their sign reversed, hang on the gap, and on giving electrons and holes the same relaxation time. r²SCAN usually makes a gap too narrow. HSE06 gives these bands a gap of 1.89 eV.", "The bands have a gap of 0.71 eV, against a gap of 0.72 eV without spin–orbit coupling.", "Within 0.3 eV of their top, the valence bands have maxima at the zone-boundary point k = (0.5, 0.5, 0) (2 valleys) and at a point near k = (0.32, 0.01, 0.5) (2 valleys, 0.22 eV lower). Here k is in the reciprocal axes of the conventional cell. Valleys with a barrier of under 15 meV between them count as one.", "The undoped values hang on the gap, and the coefficient above all on the assumption that electrons and holes have the same relaxation time. At 300 K the gap is too wide for the sums to give them.", "The highest power factor is sought among the dopings of 10¹⁷ to 10²¹ per cm³ that give the coefficient the carriers' own sign, and leave the Fermi level within 0.5 eV of the gap. At 600 and 900 K it is still rising at one of those limits.", "The remaining notes are on the crystal's structure and ground state.", "Another structure of this formula, a measured one (COD 9007497) in space group Pn-3m, lies 93 meV per atom below the crystal."]}, "run_times": {"this_property": ["r²SCAN+SOC single point with band energies, 3 runs (6 atoms, 240 k-points): from 7 s (bands at 118 k-points) to 13 s (bands at 251 k-points) on 16 vCPUs (AMD EPYC), summing to 30 s.", "BoltzTraP2, band interpolation and Boltzmann transport (6 atoms, 6 bands, 419 irreducible k-points): 9 s on 4 vCPUs (AMD EPYC).", "BoltzTraP2, band interpolation and search for valleys (6 atoms, 6 bands, 419 irreducible k-points): 4 s on 4 vCPUs (AMD EPYC).", "Together these used 8.9 vCPU-minutes."]}}